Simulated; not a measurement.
{"formula": "La3AuO", "space_group": "Cmcm", "property": "electric field gradients and quadrupole couplings", "method": {"name": "r²SCAN+rVV10", "program": "dft", "known_error": "In our tests on 74 crystals, none a known magnet or with a U, 83 quadrupole couplings lay typically 10% from the measured ones, but small ones can be far off, and in four salts with nearly degenerate d orbitals Fe's Mössbauer splittings were mostly 1.6 to 3 times too large."}, "notes": ["The gradients are for atoms at rest. Vzz is the tensor's principal value of largest size. A coupling is the size of eQVzz/h, for the isotope's tabulated quadrupole moment Q (Stone, IAEA, INDC(NDS)-0833, 2021). A site's number counts its element's sites in the structure's order. The gradients are calculated with harder PAW data than usual, which can change the gradients at elements other than Au by about a tenth.", "Spin–orbit coupling is left out, which can move the gradients at and beside Au. In our tests it moved some heavy elements' by next to nothing, and Bi's in Bi₂Se₃ by over half.", "The gradients are those of the magnetic state, whose order, uneven filling of the orbitals or slight distortion can give a site a gradient or an asymmetry that the structure's symmetry forbids. Where it makes a site's atoms differ, the largest is given. An NQR line leaves out the hyperfine field of that order, which would split it."], "caution": "Some of these results are doubtful; see the notes after them.", "structure": {"cell": {"a": 3.892, "b": 12.784, "c": 10.012}, "sites": [["La", "4c", 0, 0.0607, 0.25], ["La", "8f", 0, 0.373, 0.0564], ["Au", "4c", 0, 0.7549, 0.25], ["O", "4a", 0, 0, 0]], "relaxed_in": "r²SCAN+rVV10", "starting_structure": "a calculated one from the Alexandria database"}, "values": {"sites": {"La1": {"Vzz_1e21_V_per_m2": -8.44, "asymmetry": 0.41, "isotope": "139La", "quadrupole_coupling_size_MHz": 42.0, "highest_NQR_line_MHz": 8.85}, "La2": {"Vzz_1e21_V_per_m2": 12.4, "asymmetry": 0.13, "isotope": "139La", "quadrupole_coupling_size_MHz": 61.9, "highest_NQR_line_MHz": 13.2}, "O": {"Vzz_1e21_V_per_m2": -0.21, "asymmetry": 0.91, "isotope": "17O", "quadrupole_coupling_size_MHz": 0.132, "highest_NQR_line_MHz": 0.035}}}, "ground_state": {"method": "r²SCAN+rVV10", "program": "dft", "energy_above_hull_meV_per_atom": 40, "magnetic_order": "ferromagnetic", "kind_of_order_is_decided_in_this_method": false}, "notes_on_the_results": {"notes": ["By Löwdin's projections, Au's d orbitals hold 9.53 electrons, and dxy + dx²−y² − (dxz + dyz)/2 − dz² is −0.02, with z along the axis of Vzz. These counts move charge from anions to cations, so they compare only between sites with like neighbours, and to about 0.03 electron. A positive imbalance makes Vzz more positive, but uneven p orbitals, which aren't counted, often outweigh it.", "At La1, La2 and O, a coarser mesh of k-points may change the gradient by up to a quarter, or by 0.04 × 10²¹ V/m² where it is small.", "Where the asymmetry is near 1, Vzz's sign and axis say little.", "The remaining notes are on the crystal's structure and ground state.", "Another structure of this formula, one from Alexandria in space group Pnma, lies 24 meV per atom below the crystal.", "The magnetic order is undecided, since a rougher run with opposed spins, which are slight within the atomic spheres, ended near or below parallel spins and wasn't followed up. DFT often gives a metal weak moments that the real one lacks, so this one's may not be real."]}, "run_times": {"this_property": ["r²SCAN+rVV10 single point with electric field gradients (10 atoms, 1,800 k-points, spin-polarised, 800 eV cutoff): 9.2 min on 16 vCPUs (AMD EPYC).", "r²SCAN+rVV10 single point with electric field gradients (10 atoms, 800 k-points, spin-polarised, 800 eV cutoff): 11 min on 32 vCPUs (Intel Xeon).", "r²SCAN+rVV10 single point (10 atoms, 432 k-points, spin-polarised): 1.7 min on 16 vCPUs (Intel Xeon).", "Together these used 8.8 vCPU-hours."]}}